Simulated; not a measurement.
{"step": "SiBr2Cl2* → SiBrCl2* + Br*", "face": "TiSi(210)", "about": "Part of a network of reactions for the thermal atomic layer deposition of TiSi on itself. The slab was cut from the crystal at rev-vdW-DF2's lattice (a = 6.520, b = 3.632, c = 4.994 Å), and is 8.2 Å thick, with its lowest 56% of atoms held and Si outermost. In rev-vdW-DF2 it had the lowest surface energy of 38 endings of 9 low-index faces that aren't polar, each in its smallest cell, at chemical potentials midway between those of the film's equilibria with its two neighbouring solids. In rev-vdW-DF2's tests of this slab with Cl, CO and an adatom, a finer k-mesh than the energies' moved an energy of adsorption by up to 0.005 eV (0.3%), a wider cell (where the site was the same) by 0.006 eV (0.4%), and more held layers by 0.03 eV (1.6%), where the percentages are of those energies' mean size.", "method": "Plane-wave PAW DFT in our DFT code. rev-vdW-DF2 made the structures and vibrations, from starts that learned potentials proposed, and r²SCAN+rVV10, optB88-vdW and RPBE are single points on those structures. optB88-vdW is close kin to rev-vdW-DF2, so their agreement shows little, and RPBE has no dispersion, so it binds large fragments too weakly. A star marks what is adsorbed. Each fragment is alone in its cell on a clean face, where a film that grows is crowded and rough. Energies are electronic, with no zero-point energy unless they say so. The slab is Ti32Si32, with its lowest 36 atoms held, in a cell of 0.97 nm² by 27.5 Å, with a dipole correction. Its k-mesh is 2×2 shifted for structures and 3×3 shifted for energies, which are extrapolated from a Gaussian smearing of 0.2 eV. Each energy had a search for lower electronic states. rev-vdW-DF2's also tested for a magnet, and the other methods have spin only where it found one. Wavenumbers are with the slab held still, so by the reduced mass the stretch of a bond to one of its atoms is too low, by up to about half where that atom is much the lighter. Reactants and products are each at their lowest found, and apart, from runs that aren't among those timed here. For a metal complex that any cycle doses, a whole silane, H2, O2, O3 and N2O, that is only among the forms in which it lands from the gas. Free molecules and solids were relaxed in rev-vdW-DF2 too, in cells and meshes of their own, and each method has one cutoff for them and the slab. Atoms count as bonded within 1.22 times the sum of their covalent radii plus 0.1 Å, and hollows of different stacking aren't told apart.", "search": "The learned potential PET-MAD began 18 scans and 40 guesses with the bonds half made, and refined the lowest, which it also tried at 24 other places. Another learned potential climbed from 32 copies of the lowest tops. DFT tried 4 of the lowest paths, and a lower one may exist. Moves between sites and conformers are taken to be faster than the step. One calculator jumped between all these structures, which is the likely cause of any warning on its trajectory's energy.", "known_errors": ["Against 15 barriers of small molecules on Ru, Rh, Ir and NiAl, derived from measurements (three are those of functionals that match molecular beams, one of them RPBE), the mean absolute error was 0.41 eV (46% of the mean size) in rev-vdW-DF2, 0.50 (55%) in r²SCAN+rVV10, 0.35 (39%) in optB88-vdW and 0.16 (18%) in RPBE. On average rev-vdW-DF2 put the 7 from the gas 0.56 eV (77%) too low, the 5 splittings on the surface 0.29 eV (31%) too low and the 3 recombinations 0.28 eV (22%) too high. In rev-vdW-DF2, 29 differences between them of over 0.2 eV (0.87 on average) were 58% off, and 86% had the right sign. So rev-vdW-DF2 missed our pass mark (0.2 eV and 25%, with differences under 50% off and 85% right in sign). RPBE met it. Trends between faces are barely tested. No measured case had a halogen, a precursor or a large ligand, or was on Mo or a silicide.", "A random 162 steps were searched again on PET-MAD alone, about three times as hard and from another seed. In rev-vdW-DF2 its top was over 0.1 eV lower (about 14% of a typical barrier) in 24, and that much higher in 11. Only 10 of the lower ones were converged saddles that lead to the products, and those were at most 0.5 eV lower.", "As a test of the program alone, VASP made r²SCAN+rVV10 single points on the same structures for 1099 steps of smaller fragments without spin. Its barriers differed from our DFT code's by a mean 0.004 eV (0.6% of their mean size), and by at most 0.03."], "outcome": "The top is a saddle that was converged on DFT's forces, with a negative curvature along its mode. DFT relaxations from its two sides gave the structures before and after it. Those could stop at 0.05 eV/Å, so either may be a shelf and no true minimum. The saddle's mode hardly changes the reacting Si–Br distance, so it's mainly another motion, such as a turn, a slide or an approach to the slab.", "top_above_the_reactants_eV": {"rev-vdW-DF2": 0.18, "r²SCAN+rVV10": 0.21, "optB88-vdW": 0.18, "RPBE": 0.29, "range": "0.11 eV, 51% of their mean size (0.03 eV without RPBE)"}, "top_above_the_free_molecule_eV": {"rev-vdW-DF2": -0.54, "r²SCAN+rVV10": -0.5, "optB88-vdW": -0.64, "RPBE": 0.47, "range": "1.11 eV, 207% of their mean size (0.14 eV without RPBE)", "signs": "differ, but only by RPBE's"}, "reaction_energy_eV": {"rev-vdW-DF2": -1.88, "r²SCAN+rVV10": -1.74, "optB88-vdW": -1.86, "RPBE": -1.4, "range": "0.48 eV, 28% of their mean size (0.14 eV without RPBE)", "signs": "agree"}, "rates": {"about": "By transition-state theory, at kT/h over the highest in free energy of the top and the two sides, with no tunnelling, diffusion or count of equivalent paths. Where two fragments meet, a constant is per site, and is to be multiplied by both coverages. The adsorbate's atoms vibrate harmonically on a rigid slab, with imaginary modes and those under 50 cm⁻¹ raised to that, which understates the entropy of what is loosely bound.", "°C": [200, 300, 400], "forward": {"rev-vdW-DF2_zero_point_change_to_the_top_eV": -0.01, "rev-vdW-DF2_prefactor_over_the_top_at_300_°C_per_s": "2.2e+12", "log10_rate_constant_per_s": {"rev-vdW-DF2": [10.5, 10.8, 11.1], "r²SCAN+rVV10": [10.2, 10.6, 10.8], "optB88-vdW": [10.5, 10.9, 11.1], "RPBE": [9.3, 9.9, 10.3], "range": [1.2, 1.0, 0.8], "range_without_RPBE": [0.3, 0.3, 0.3]}}, "backward": {"rev-vdW-DF2_zero_point_change_to_the_top_eV": 0.02, "rev-vdW-DF2_prefactor_over_the_top_at_300_°C_per_s": "1.9e+12", "log10_rate_constant_per_s": {"rev-vdW-DF2": [-9.9, -6.0, -3.3], "r²SCAN+rVV10": [-8.7, -5.1, -2.5], "optB88-vdW": [-9.7, -5.8, -3.2], "RPBE": [-5.9, -2.7, -0.5], "range": [4.0, 3.3, 2.8], "range_without_RPBE": [1.2, 0.9, 0.8]}}, "from_the_gas": {"about": "Of an ideal gas that is trapped at every collision, and then either leaves or takes this step, on 15 sites a nm².", "collisions_per_site_and_s_at_10_Pa": [5000.0, 4600.0, 4200.0], "log10_chance_per_collision": {"rev-vdW-DF2": [-0.1, -0.4, -0.8], "r²SCAN+rVV10": [-0.2, -0.6, -1.0], "optB88-vdW": [0.0, -0.1, -0.3], "RPBE": [-10.1, -9.1, -8.3], "range": [10.1, 9.0, 8.0], "range_without_RPBE": [0.2, 0.5, 0.7]}}}, "in_rev-vdW-DF2": {"apart": {"SiBr2Cl2*": "Br to 1 Ti", "Br*": "Br to 1 Ti", "SiBrCl2*": "Si to 1 Ti; Cl to 1 Ti; Br to 1 Ti"}, "along_the_path": {"before": {"eV_against_the_top_on_the_structures_mesh": -0.15, "parting_Si2–Br4_Å": 2.28, "bonded": "Br to 1 Ti"}, "top": {"eV_against_the_top_on_the_structures_mesh": 0.0, "parting_Si2–Br4_Å": 2.29, "bonded": "Br to 1 Ti (×2)"}, "after": {"eV_against_the_top_on_the_structures_mesh": -1.17, "parting_Si2–Br4_Å": 3.65, "bonded": "Si to 1 Si; Br to 1 Ti (×2)"}}, "at_the_top": {"bonds_to_the_slab_Å": {"Br4–Ti(s)": [2.88], "Br5–Ti(s)": [3.04]}, "own_bonds_Å": {"Cl1–Si2": 2.04, "Si2–Cl3": 2.05, "Si2–Br4": 2.29, "Si2–Br5": 2.28}, "bader_charge_e": -0.14, "bader_charges_e": {"Cl1": -0.72, "Si2": 2.51, "Cl3": -0.71, "Br4": -0.61, "Br5": -0.61}, "work_function_eV": {"clean": 4.59, "with_it": 4.26}, "d_band_centre_of_the_bonded_atoms_when_clean_eV": 0.99, "largest_move_of_a_slab_atom_Å": 0.15, "wavenumbers_cm-1": "29i 15 23 31 46 62 95 118 136 147 152 238 406 505 566", "structure_Å": "Cl1 0.00 0.00 3.00; Si2 -1.33 1.53 3.26; Cl3 -1.64 1.79 5.27; Br4 -3.40 0.91 2.49; Br5 -0.41 3.51 2.61; Ti(s) -3.39 0.32 -0.33; Ti(s) 0.36 3.63 -0.33"}}, "notes": ["SiBr2Cl2* is taken as it lands from the gas, with no full bond from its Si to the slab. A form with one may be much lower, and may be the one in which it lands on another face.", "In RPBE the reactant lies above the free molecule at this structure, so that method's rates here mean little."], "run_times": ["a search for a fragment's poses with the learned potential PET-MAD (69 atoms): 448 s on 16 vCPUs (Intel Xeon).", "a search for a step's saddles with the learned potential PET-MAD (69 atoms): 733 s on 16 vCPUs (AMD EPYC).", "rev-vdW-DF2 search for a saddle and its ends in our DFT code, with the learned potential PET-MAD choosing the steps, 2 runs (69 atoms): 453 to 1,047 s each on 16 vCPUs (Intel Xeon).", "rev-vdW-DF2 relaxation of a slab in our DFT code (64 atoms): 52 s on 16 vCPUs (Intel Xeon).", "rev-vdW-DF2 single point on a slab in our DFT code, with a search for lower electronic states, 3 runs (64 to 69 atoms): 33 to 748 s each on 16 vCPUs (AMD EPYC, Intel Xeon).", "r²SCAN+rVV10 single point on a slab in our DFT code, with a search for lower electronic states, 2 runs (64 to 69 atoms): 89 to 142 s each on 16 vCPUs (AMD EPYC, Intel Xeon).", "optB88-vdW single point on a slab in our DFT code, with a search for lower electronic states, 2 runs (64 to 69 atoms): 38 to 43 s each on 16 vCPUs (AMD EPYC, Intel Xeon).", "RPBE single point on a slab in our DFT code, with a search for lower electronic states, 2 runs (64 to 69 atoms): 33 to 58 s each on 16 vCPUs (AMD EPYC, Intel Xeon).", "searches for saddles and their ends with a learned potential, and not DFT (69 atoms): 15 s on one shared H100.", "rev-vdW-DF2 force constants of an adsorbate by finite differences in our DFT code (69 atoms): 332 s on 16 vCPUs (AMD EPYC)."]}